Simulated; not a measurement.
{"formula": "Hf2ZrNiPd3As4", "space_group": "Pm", "property": "Seebeck coefficient against doping and temperature", "of": {"carriers": "electrons"}, "method": {"name": "Boltzmann equation at a constant relaxation time, on HSE06's bands with spin–orbit coupling, as our own script fitted them to its levels and r²SCAN's", "program": "The DFT code and BoltzTraP2 26.3.1", "known_error": "In our tests on five undoped semimetals at 300 K, it had the wrong sign in two, and missed the measured coefficients by 8 to 79 μV/K, while it gave another, Fe₂VAl, a false gap of about 1 eV. In later tests with the DFT code on ScAs and WSi₂, whose bands overlap by over 1 eV, it had the right signs, and missed their small coefficients by up to 7 μV/K. Our only test on a doped crystal whose bands overlap by over 0.1 eV in r²SCAN was Cu₃SbSe₄, which is really a semiconductor, and there it missed measured coefficients by up to 370 μV/K."}, "notes": ["BoltzTraP2 interpolated the bands from 728 k-points that symmetry leaves distinct, and misses further points near the edges by about 4 meV.", "Each mass is that of one parabolic band with as many electrons and the same conductivity or Seebeck coefficient. Those are of the electrons alone, and count the undoped crystal's own among them.", "The values without an axis are for grains of all orientations side by side. In so low a symmetry the axes are the conductivity's principal ones, which are found anew at each doping and temperature.", "While one sign of carrier conducts, the coefficient depends on how the relaxation time changes with energy, and not on its length. The second set of values has scattering in proportion to the density of states, which in doped crystals missed measurements by more, nearly always falling short, and sometimes had the wrong sign. Among undoped semimetals it had the measured sign in CoSi, NbP, NbAs, TaAs and ScAs, but on r²SCAN's bands not in Fe₂VAl.", "Doping only moves the Fermi level in the static crystal's bands, which is crude at 10²¹ per cm³. Phonon drag and polarons are left out, and whether the crystal can be so doped or so heated isn't calculated."], "caution": "Some of these results are doubtful; see the notes after them.", "structure": {"cell": {"a": 6.584, "b": 3.877, "c": 7.587, "beta": 90.27}, "sites": [["Hf", "1a", 0, 0, 0], ["Hf", "1b", 0.0766, 0.5, 0.6212], ["Zr", "1a", 0.5051, 0, 0.1304], ["Ni", "1b", 0.1685, 0.5, 0.2538], ["Pd", "1a", 0.3863, 0, 0.744], ["Pd", "1a", 0.915, 0, 0.3718], ["Pd", "1b", 0.6891, 0.5, 0.8682], ["As", "1a", 0.3024, 0, 0.4245], ["As", "1a", 0.7903, 0, 0.6818], ["As", "1b", 0.2827, 0.5, 0.9506], ["As", "1b", 0.7873, 0.5, 0.1934]], "relaxed_in": "r²SCAN", "starting_structure": "a calculated one from the Open Quantum Materials Database"}, "values": {"net_doping_per_cm3": [1e+18, 1e+19, 1e+20, 1e+21], "seebeck_coefficient_microvolt_per_K": {"300 K": [-3, -3, -6, -17], "600 K": [-4, -5, -9, -31], "900 K": [-4, -5, -10, -39]}, "seebeck_coefficient_with_scattering_by_density_of_states_microvolt_per_K": {"300 K": [5, 5, 6, 1], "600 K": [3, 4, 6, 8], "900 K": [2, 3, 4, 15]}, "seebeck_coefficient_by_axis_microvolt_per_K": {"best conducting": {"300 K": [5, 4, 0, -17], "600 K": [9, 9, 3, -30], "900 K": [15, 14, 8, -33]}, "second": {"300 K": [-4, -5, -9, -20], "600 K": [-9, -10, -16, -35], "900 K": [-14, -14, -22, -46]}, "third": {"300 K": [-18, -18, -16, -12], "600 K": [-28, -28, -26, -26], "900 K": [-37, -37, -34, -38]}}, "conductivity_over_relaxation_time_1e18_per_ohm_m_s": {"300 K": [25, 25, 25, 36], "600 K": [26, 26, 27, 36], "900 K": [28, 28, 29, 36]}, "conductivity_over_relaxation_time_by_axis_1e18_per_ohm_m_s": {"best conducting": {"300 K": [34, 34, 34, 45], "600 K": [37, 37, 36, 46], "900 K": [40, 40, 40, 46]}, "second": {"300 K": [27, 27, 27, 43], "600 K": [28, 28, 28, 42], "900 K": [29, 29, 30, 41]}, "third": {"300 K": [14, 14, 15, 19], "600 K": [14, 15, 15, 20], "900 K": [16, 16, 16, 20]}}, "undoped_seebeck_coefficient_microvolt_per_K": {"300 K": -3, "600 K": -4, "900 K": -4}, "undoped_seebeck_coefficient_with_scattering_by_density_of_states_microvolt_per_K": {"300 K": 5, "600 K": 3, "900 K": 2}, "undoped_seebeck_coefficient_by_axis_microvolt_per_K": {"best conducting": {"300 K": 5, "600 K": 9, "900 K": 15}, "second": {"300 K": -4, "600 K": -9, "900 K": -13}, "third": {"300 K": -18, "600 K": -28, "900 K": -37}}, "undoped_conductivity_over_relaxation_time_1e18_per_ohm_m_s": {"300 K": 25, "600 K": 26, "900 K": 28}, "undoped_conductivity_over_relaxation_time_by_axis_1e18_per_ohm_m_s": {"best conducting": {"300 K": 34, "600 K": 37, "900 K": 40}, "second": {"300 K": 27, "600 K": 28, "900 K": 29}, "third": {"300 K": 14, "600 K": 14, "900 K": 16}}, "undoped_carriers_of_each_sign_per_cm3": {"300 K": 2.2e+20, "600 K": 2.6e+20, "900 K": 3.2e+20}, "fermi_level_above_the_conduction_band_bottom_eV": {"300 K": [0.21, 0.22, 0.24, 0.43], "600 K": [0.21, 0.21, 0.24, 0.42], "900 K": [0.21, 0.21, 0.23, 0.4]}, "conductivity_mass_in_electron_masses": {"300 K": [0.59, 0.6, 0.63, 0.89], "600 K": [0.65, 0.65, 0.68, 0.93], "900 K": [0.74, 0.74, 0.76, 1.0]}, "seebeck_mass_in_electron_masses": {"300 K": [0.61, 0.62, 0.67, 0.94], "600 K": [0.67, 0.68, 0.71, 0.92], "900 K": [0.74, 0.74, 0.76, 0.9]}, "highest_power_factor_over_relaxation_time_1e10_W_per_m_K2_s": {"300 K": 1.0, "600 K": 3.5, "900 K": 5.4}, "doping_at_that_power_factor_per_cm3": {"300 K": 1e+21, "600 K": 1e+21, "900 K": 1e+21}, "seebeck_coefficient_at_that_power_factor_microvolt_per_K": {"300 K": -17, "600 K": -31, "900 K": -39}, "overlap_of_these_bands_eV": 0.52}, "ground_state": {"method": "r²SCAN", "program": "dft", "energy_above_hull_meV_per_atom": 16, "magnetic_order": "none"}, "notes_on_the_results": {"notes": ["The bands are r²SCAN's, corrected by a fit to HSE06's own levels at 54 k-points. Near the edges the fit misses a point that is left out of it by about 8 meV, on average.", "The bands have an overlap of 0.52 eV, against an overlap of 0.37 eV in r²SCAN with spin–orbit coupling. A narrow gap or an overlap can change much with the method, and these results with it. HSE06 was made self-consistent on a thin k-mesh, which can widen a narrow gap by about 0.05 eV.", "Within 0.3 eV of their bottom, the conduction bands have minima at the zone-boundary point k = (0, 0, 0.5) (one valley). Here k is in the reciprocal axes of the conventional cell. Valleys with a barrier of under 15 meV between them count as one.", "If the real crystal has a gap, even HSE06 may leave it too narrow or closed, since the structure was relaxed without one, which can move the bonds that set it.", "The undoped crystal's own electrons and holes change the coefficient by 10 μV/K or more up to 10²¹ per cm³ at 300 K, up to 10²¹ at 600 K and up to 10²¹ at 900 K, and the second set's often at heavier doping and lower temperature too. Those values hang on the overlap, and on giving electrons and holes the same relaxation time.", "The undoped values hang on the overlap, and the coefficient above all on the assumption that electrons and holes have the same relaxation time. At 300, 600 and 900 K the two sets disagree even in its sign, so the bands alone don't settle it.", "The highest power factor is sought among the dopings of 10¹⁷ to 10²¹ per cm³ that give the coefficient the carriers' own sign, and leave the Fermi level within 0.5 eV of the overlap. At 300, 600 and 900 K it is still rising at one of those limits. At 300, 600 and 900 K its coefficient is under 100 μV/K in size, so the carriers' own conduction of heat would leave a poor thermoelectric."]}, "run_times": {"this_property": ["r²SCAN+SOC single point with band energies, 15 runs (11 atoms, 256 k-points): from 87 s (bands at 29 k-points) to 2.9 min (bands at 59 k-points) on 16 vCPUs (Intel Xeon), summing to 30 min.", "Gaussian-process model of a hybrid's correction to the bands, 4 runs: 3 to 4 s each on 4 vCPUs (Intel Xeon), summing to 13 s.", "HSE06+SOC single point with band energies, 7 runs (11 atoms, 30 k-points, bands at 6 k-points, light settings): 1.9 to 4.0 min each on 32 vCPUs (Intel Xeon), summing to 21 min.", "BoltzTraP2, band interpolation and Boltzmann transport (11 atoms, 18 bands, 728 irreducible k-points): 31 s on 4 vCPUs (Intel Xeon).", "BoltzTraP2, band interpolation and search for valleys (11 atoms, 18 bands, 728 irreducible k-points): 22 s on 4 vCPUs (Intel Xeon).", "Together these used 20 vCPU-hours."]}}